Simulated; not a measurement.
{"material": "amorphous SiO₂/largely crystalline HfO₂ with an oxide layer of 50% Rb and 50% Sr, at 10.9×10¹⁴ cations/cm²", "family": "thinner and thicker dipole layers between amorphous silica and largely crystalline hafnia", "design": {"dopant": "Rb", "codopant": "Sr", "share": 50, "cations": 12}, "added_cations_1e14_per_cm2": {"Rb": 5.44, "Sr": 5.44}, "method": "Learned potentials made this structure. NEP89 quenched the two films, and PET-MAD relaxed them, and then, with every mass set to 25 u, melted the middle of the stack at 5000 K, held it at 3200 K for 4.5 ps, cooled it to 1400 K in 9 ps and then to 100 K, and relaxed it. r²SCAN at 500 eV (PAW, Γ point, dipole correction) then relaxed it for up to 12 steps, towards 0.12 eV/Å. Atoms tagged 0 stayed where the potentials put them, and those tagged 2 moved as one body. The undoped stacks' and crystalline oxides' values were calculated beforehand in the DFT code, with the same PAW files. A threshold shift is the vacuum step of a blank, which is the same stack with a layer of HfO₂, less this stack's. The blank's layer has as many cations as this one. What HSE06 adds to the blank is taken from a blank with eight. No cell was tested for whether bonds still join the silica to the hafnia.", "check_against_measurements": "At this dose the method failed its check. With La, Al and Y, mean shifts from the blank were 0.37 V off, where predicting no shift gives 0.29, though the three came out in the measured order. From the stack with no layer, which wasn't the check's zero, they were 0.20 V off. The measured values were interpolated or scaled from other doses, and the other elements and quantities are unchecked at this one. No measured shift was compared for Rb. Measured with Sr alone, in other stacks: the most negative of five caps of unknown dose (Kirsch et al., Applied Physics Letters, 2008), whose shifts were 0.25 to 0.6 V in size (Sivasubramani et al., VLSI Symposium 2007).", "limits": "There is no silicon channel, gate metal or fixed charge, and the layer was put at the interface by hand. The potentials have no explicit long-range electrostatics. PET-MAD's energies favour large dipoles more than r²SCAN's do, so it probably exaggerates differences between layers. The slab's free faces can set its gap. The melt's height is fixed by an assumed volume for each oxide, which the added thickness mostly repeats.", "note": "This is one small glass. Its step scatters from glass to glass by 0.6 to 1.2 V, depending on the layer, so only the mean of many is a prediction. A state's shares are as the DFT code divides it among the atoms, and another division would give other shares.", "zero_of_the_shifts": "The blank only adds HfO₂ to HfO₂, which should shift nothing, yet its vacuum step lies 0.41 ± 0.05 V from that of the stack with no layer, for an unknown cause. So the zero of these shifts is unsure by about that much, and those from the blank were mostly more negative than the measured ones.", "threshold_shift_of_all_cells_V": {"mean": -2.36, "standard_error": 0.113, "cells": 120, "mean_from_the_stack_with_no_layer": -1.944}, "r2SCAN": {"vacuum_step_hafnia_less_silica_eV": 0.038, "slab_gap_eV": 3.877, "highest_filled_state_shares": {"O": 0.93, "Si": 0.0, "Hf": 0.03, "Rb": 0.02, "Sr": 0.01}, "lowest_empty_state_shares": {"O": 0.67, "Si": 0.27, "Hf": 0.0, "Rb": 0.02, "Sr": 0.04}, "threshold_shift_V": -1.377, "largest_force_left_eV_per_angstrom": 0.095, "dopants": {"Rb": {"effective_coordination_number": 5.58, "oxygen_bond_angstrom": 2.883, "share_of_its_oxygens_on_Si": 0.65, "share_of_its_oxygens_on_Hf": 0.38}, "Sr": {"effective_coordination_number": 5.18, "oxygen_bond_angstrom": 2.525, "share_of_its_oxygens_on_Si": 0.37, "share_of_its_oxygens_on_Hf": 0.7}}, "Si_O_Si_bridges": 43, "oxygens_on_one_Si": 10, "O_O_bonds": 0}, "structure_from_the_learned_potentials": {"cell_angstrom": [10.5, 10.5, 31.0], "elements": "O O O O O O O O O O Si O O Si O Si O Si Si Si O O Si O Si Si O O O O O O O O O Si Si Si Si O O O O Si Si Si Si O O O O O O Si O Si Si Si O Si Si O O O Si O O O O O O O Hf O O Hf O O O Hf Hf O Hf O Hf Hf Hf Hf O Hf O O Hf O O O Hf Hf Hf O O O O O O O O O O O O Hf Hf O Hf Hf O O O Hf O O Hf O O O O O Hf O O O O O O Hf O O Hf O O O O Hf Rb Sr Sr Sr Sr Rb Rb O O O Sr Rb Sr O O O Rb Rb O O O", "tags": "000000101001100110010111001110000001011111110011010100101011101010111111111211222211112211212122112222211112221211221211111121212122122122112222111111111111111111111", "positions_angstrom": [[5.554, 1.892, 6.476], [6.562, 4.452, 5.967], [10.26, 9.547, 7.913], [0.335, 1.472, 9.032], [4.855, 10.169, 7.84], [3.696, 0.195, 5.499], [8.365, 5.592, 13.264], [0.95, 10.071, 5.586], [10.317, 6.798, 14.404], [6.982, 8.707, 7.941], [5.445, 3.518, 6.77], [6.166, 8.583, 15.207], [4.977, 3.126, 11.171], [2.313, 3.588, 6.403], [0.058, 5.784, 8.178], [4.291, 6.382, 9.776], [1.9, 10.344, 14.302], [0.138, 5.9, 6.564], [1.889, 1.726, 8.635], [6.659, 8.576, 13.708], [4.656, 7.613, 8.745], [2.958, 5.656, 9.15], [0.531, 7.183, 15.835], [7.539, 3.841, 10.355], [2.177, 0.62, 5.96], [10.296, 10.442, 9.241], [7.072, 3.389, 12.948], [4.465, 0.611, 11.594], [6.92, 1.423, 11.184], [8.821, 9.131, 5.882], [3.919, 3.954, 6.312], [5.776, 3.847, 8.36], [0.394, 7.495, 6.214], [2.238, 0.575, 7.568], [6.264, 9.827, 5.7], [5.983, 0.119, 11.426], [7.304, 8.705, 6.328], [3.667, 2.057, 11.312], [1.254, 5.646, 9.455], [1.904, 7.945, 15.326], [8.825, 10.364, 9.826], [3.902, 6.91, 11.261], [1.483, 8.237, 12.637], [2.252, 8.867, 13.965], [7.601, 5.665, 6.41], [6.919, 4.729, 9.164], [8.037, 4.156, 14.117], [6.024, 7.453, 12.707], [7.612, 5.646, 8.032], [3.792, 8.513, 13.479], [9.173, 5.46, 5.963], [9.756, 7.464, 11.806], [2.057, 3.175, 7.951], [10.387, 9.056, 6.37], [0.644, 9.615, 10.463], [5.102, 0.3, 6.356], [4.408, 7.132, 12.806], [5.566, 8.991, 8.706], [0.798, 4.505, 10.404], [0.71, 8.185, 11.251], [6.57, 2.998, 11.457], [7.103, 7.134, 5.873], [4.137, 5.903, 13.754], [1.957, 2.213, 5.537], [9.17, 6.99, 13.311], [1.336, 4.87, 6.053], [6.026, 9.471, 10.21], [5.839, 5.753, 9.932], [2.729, 2.478, 12.484], [1.157, 7.162, 10.109], [2.902, 1.736, 9.887], [6.525, 9.978, 12.823], [8.384, 0.825, 19.451], [3.552, 0.771, 16.968], [7.011, 4.551, 20.012], [1.361, 7.206, 23.968], [5.213, 4.394, 21.637], [4.409, 9.671, 21.187], [8.361, 5.841, 25.444], [10.111, 4.541, 25.073], [4.864, 1.957, 23.971], [4.864, 5.838, 25.44], [10.123, 8.559, 21.422], [6.494, 0.509, 20.342], [1.079, 2.588, 19.651], [8.622, 7.787, 18.293], [6.609, 9.79, 25.07], [6.614, 4.545, 25.071], [8.0, 5.951, 17.797], [5.61, 6.046, 20.319], [6.61, 8.318, 23.678], [1.678, 2.326, 21.75], [1.36, 1.956, 23.972], [2.948, 3.625, 19.82], [1.36, 8.646, 25.493], [8.359, 0.588, 25.448], [3.659, 2.389, 17.97], [6.571, 9.179, 21.313], [10.109, 9.792, 25.071], [3.112, 3.067, 23.687], [10.111, 3.068, 23.685], [8.358, 8.647, 25.49], [4.865, 3.398, 25.498], [10.056, 7.756, 19.602], [8.607, 9.862, 21.047], [5.096, 7.452, 21.82], [4.533, 2.025, 21.867], [4.858, 0.588, 25.443], [10.111, 8.317, 23.681], [3.111, 8.319, 23.681], [8.154, 9.793, 18.167], [8.361, 7.206, 23.966], [3.295, 4.131, 21.68], [8.175, 2.364, 21.449], [4.86, 7.206, 23.966], [3.112, 4.541, 25.073], [4.84, 3.626, 16.821], [1.362, 5.837, 25.442], [5.164, 5.714, 18.429], [6.274, 2.677, 20.936], [0.109, 4.268, 19.591], [3.43, 5.956, 20.737], [3.04, 7.99, 21.093], [7.96, 2.523, 18.213], [8.362, 3.398, 25.498], [8.522, 7.365, 21.915], [10.108, 5.789, 23.486], [2.742, 1.076, 19.459], [8.361, 1.955, 23.973], [5.435, 2.664, 19.103], [1.36, 3.395, 25.501], [3.104, 0.54, 23.487], [1.678, 2.927, 17.694], [3.111, 5.79, 23.487], [10.107, 0.539, 23.488], [3.018, 0.599, 21.341], [4.861, 8.646, 25.494], [6.608, 0.54, 23.487], [6.512, 4.026, 17.977], [1.582, 9.659, 21.268], [1.358, 0.587, 25.445], [6.613, 5.79, 23.483], [6.614, 3.068, 23.684], [3.11, 9.793, 25.071], [5.268, 9.408, 17.908], [9.133, 4.852, 21.331], [5.383, 6.018, 15.719], [8.224, 8.135, 10.028], [9.714, 4.171, 17.085], [4.585, 0.955, 14.509], [1.509, 2.304, 14.895], [0.903, 5.846, 16.611], [2.849, 8.088, 19.17], [8.276, 8.285, 13.691], [2.285, 5.688, 18.594], [10.034, 2.46, 11.573], [1.639, 9.878, 18.061], [6.765, 7.852, 19.804], [10.057, 8.144, 16.747], [10.374, 1.022, 19.244], [8.699, 0.123, 15.513], [1.753, 5.013, 12.879], [7.236, 4.446, 15.505], [1.26, 7.228, 21.887], [9.371, 3.332, 14.448]]}, "structure_after_r2SCAN": {"cell_angstrom": [10.5, 10.5, 31.0], "elements": "O O O O O O O O O O Si O O Si O Si O Si Si Si O O Si O Si Si O O O O O O O O O Si Si Si Si O O O O Si Si Si Si O O O O O O Si O Si Si Si O Si Si O O O Si O O O O O O O Hf O O Hf O O O Hf Hf O Hf O Hf Hf Hf Hf O Hf O O Hf O O O Hf Hf Hf O O O O O O O O O O O O Hf Hf O Hf Hf O O O Hf O O Hf O O O O O Hf O O O O O O Hf O O Hf O O O O Hf Rb Sr Sr Sr Sr Rb Rb O O O Sr Rb Sr O O O Rb Rb O O O", "tags": "000000101001100110010111001110000001011111110011010100101011101010111111111211222211112211212122112222211112221211221211111121212122122122112222111111111111111111111", "positions_angstrom": [[5.554, 1.892, 6.476], [6.562, 4.452, 5.967], [10.26, 9.547, 7.913], [0.335, 1.472, 9.032], [4.855, 10.169, 7.84], [3.696, 0.195, 5.499], [8.522, 5.694, 13.103], [0.95, 10.071, 5.586], [10.507, 6.97, 14.203], [6.982, 8.707, 7.941], [5.445, 3.518, 6.77], [6.388, 8.526, 14.99], [5.118, 3.186, 11.129], [2.313, 3.588, 6.403], [0.058, 5.784, 8.178], [4.308, 6.355, 9.724], [1.72, 10.377, 13.878], [0.138, 5.9, 6.564], [1.889, 1.726, 8.635], [6.821, 8.643, 13.492], [4.656, 7.613, 8.745], [3.016, 5.599, 9.067], [0.88, 7.342, 15.553], [7.653, 3.878, 10.291], [2.177, 0.62, 5.96], [10.296, 10.442, 9.241], [7.28, 3.424, 12.852], [4.553, 0.713, 11.543], [7.018, 1.463, 11.063], [8.821, 9.131, 5.882], [3.919, 3.954, 6.312], [5.776, 3.847, 8.36], [0.394, 7.495, 6.214], [2.238, 0.575, 7.568], [6.264, 9.827, 5.7], [6.052, 0.193, 11.353], [7.304, 8.705, 6.328], [3.775, 2.146, 11.23], [1.315, 5.697, 9.397], [2.245, 8.063, 14.998], [8.857, 10.29, 9.881], [3.916, 6.921, 11.174], [1.717, 8.181, 12.375], [2.411, 8.997, 13.634], [7.601, 5.665, 6.41], [6.919, 4.729, 9.164], [8.303, 4.241, 13.934], [6.159, 7.596, 12.41], [7.612, 5.646, 8.032], [3.979, 8.764, 13.164], [9.173, 5.46, 5.963], [9.963, 7.448, 11.592], [2.057, 3.175, 7.951], [10.387, 9.056, 6.37], [0.779, 9.702, 10.38], [5.102, 0.3, 6.356], [4.536, 7.298, 12.636], [5.566, 8.991, 8.706], [0.879, 4.661, 10.466], [0.874, 8.217, 11.038], [6.718, 3.027, 11.38], [7.103, 7.134, 5.873], [4.302, 6.128, 13.653], [1.957, 2.213, 5.537], [9.37, 7.068, 13.106], [1.336, 4.87, 6.053], [6.021, 9.515, 10.182], [5.861, 5.753, 9.927], [2.849, 2.642, 12.375], [1.314, 7.288, 9.823], [2.954, 1.768, 9.848], [6.654, 10.099, 12.738], [8.881, 0.874, 18.901], [3.839, 0.996, 16.419], [7.538, 4.583, 19.461], [1.93, 7.287, 23.446], [5.778, 4.475, 21.118], [4.977, 9.788, 20.668], [8.93, 5.922, 24.922], [10.68, 4.622, 24.551], [5.433, 2.038, 23.45], [5.433, 5.919, 24.919], [10.716, 8.655, 20.931], [7.043, 0.624, 19.873], [1.501, 2.659, 19.269], [9.107, 7.957, 17.976], [7.178, 9.871, 24.548], [7.183, 4.626, 24.549], [8.652, 6.212, 17.328], [6.169, 6.118, 19.819], [7.179, 8.398, 23.157], [2.209, 2.369, 21.286], [1.93, 2.036, 23.451], [3.333, 3.783, 19.365], [1.929, 8.727, 24.972], [8.928, 0.669, 24.926], [3.984, 2.562, 17.521], [7.112, 9.269, 20.849], [10.678, 9.873, 24.55], [3.681, 3.148, 23.165], [10.681, 3.148, 23.163], [8.927, 8.728, 24.969], [5.434, 3.478, 24.976], [10.723, 7.836, 19.125], [9.146, 9.877, 20.46], [5.679, 7.567, 21.317], [5.069, 2.132, 21.343], [5.427, 0.669, 24.921], [10.68, 8.398, 23.159], [3.68, 8.399, 23.159], [8.577, 9.931, 17.606], [8.93, 7.286, 23.444], [3.868, 4.232, 21.194], [8.701, 2.455, 21.046], [5.429, 7.287, 23.445], [3.682, 4.622, 24.552], [5.161, 3.71, 16.333], [1.931, 5.918, 24.92], [5.753, 5.765, 17.944], [6.822, 2.729, 20.404], [0.483, 4.322, 19.254], [4.036, 6.069, 20.233], [3.632, 8.1, 20.61], [8.378, 2.551, 17.767], [8.931, 3.479, 24.976], [9.078, 7.442, 21.395], [10.678, 5.87, 22.964], [3.189, 1.19, 18.982], [8.93, 2.036, 23.451], [5.816, 2.706, 18.603], [1.93, 3.476, 24.979], [3.673, 0.62, 22.965], [1.996, 3.086, 17.317], [3.68, 5.871, 22.965], [10.676, 0.62, 22.966], [3.565, 0.694, 20.837], [5.43, 8.727, 24.972], [7.178, 0.621, 22.965], [6.875, 4.014, 17.467], [2.139, 9.744, 20.823], [1.927, 0.668, 24.924], [7.182, 5.87, 22.962], [7.183, 3.149, 23.162], [3.679, 9.874, 24.55], [5.697, 9.718, 17.497], [9.528, 4.887, 20.966], [5.625, 6.205, 15.546], [8.112, 8.096, 10.18], [10.109, 4.281, 16.774], [5.213, 1.733, 14.278], [1.788, 2.278, 14.737], [1.266, 5.987, 16.281], [3.378, 8.23, 18.705], [8.434, 8.371, 13.33], [2.266, 5.947, 18.478], [10.468, 2.411, 11.634], [2.068, 9.96, 17.586], [7.287, 7.961, 19.302], [10.552, 8.412, 16.445], [10.869, 1.073, 18.748], [9.375, 0.096, 14.986], [1.918, 5.142, 12.935], [7.545, 4.482, 15.349], [1.844, 7.286, 21.354], [9.68, 3.481, 14.187]]}, "run_times": ["melt and quench of 2 cells with the learned potential PET-MAD, 64 runs (165 atoms): 2,137 to 5,387 s each on 4 vCPUs (AMD EPYC, Intel Xeon).", "r²SCAN relaxation, 121 runs (165 atoms): 129 to 1,321 s each on 16 vCPUs (AMD EPYC, Intel Xeon).", "HSE06 single point, 4 runs (165 atoms): 450 to 978 s each on 16 vCPUs (AMD EPYC, Intel Xeon)."]}